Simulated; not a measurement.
{"material": "TaC on CdZnTe₂(001)", "family": "semiconductors under one contact", "design": {"semiconductor": "CdZnTe2", "face": "(001)", "contact": "TaC"}, "name": "TaC on CdZnTe₂(001)", "semiconductor": "CdZnTe2", "semiconductor_face": "(001)", "contact": "TaC", "contact_structure": "rock salt", "contact_space_group": "Fm-3m", "spin": "none, so any magnetic order is left out", "terminating_element": null, "segregated_element": null, "method": "Periodic cells of alternating semiconductor and contact, each with two interfaces and its own orientation of the contact, which takes the strain. The learned potential PET-MAD chose each cell's endings and arrangement. Our DFT code then relaxed all but the semiconductor's middle in r²SCAN (PAW, 480 eV). A barrier joins r²SCAN's Fermi level to the bulk's HSE06 band edges through the electrostatic potential in that middle, with spin–orbit coupling in the valence edge. It and the interface energy are means of the cell's two interfaces. The interface energy is against the bulk semiconductor and the strained contact, whose strain energy is the learned potential's, at the chemical potentials given, which are in the middle of any range that is left free, and against the pure element for any added atoms. That with no reservoir has each cell at the potentials that favour it least, of those that the two crystals allow with the difference between the two mixed elements held as given. A relaxation has settled once its forces are under 0.12 eV/Å and the next step promises under 0.03 eV, or once they are under 0.35 eV/Å and two steps have gained under 0.03 eV.", "check_against_measurements": {"summary": "The calculated electron barriers were compared with 84 published values, for cleanly laid metals and a few silicides on 16 semiconductors, and their difference between two semiconductors under one contact was 0.42 eV off (root mean square), or 0.38 eV without two partly finished cases. Diamond, SiC, GaN and ZnO were then set aside, as their barriers had been 0.6 to 1.2 eV off in separate checks of changing the contact, and on the other eleven it was 0.30 eV off, against 0.58 eV for predicting none, with barriers that were 0.16 eV too low on average, and nearly 0.4 eV on ZnS, ZnTe and CdTe. The difference between two contacts on one III–V crystal was worse than predicting none, and so was that between two nitrides or other such compounds on Si or Ge. On Ge, counting a later comparison, six of the seven contacts that were calculated under 0.35 eV measure 0.49 to 0.60. The ordered alloys, InAs, GaSb, AlSb, AlP, BP, BAs, BeTe, CdSe, the polar faces of CdS, compound contacts on any of these but Si and Ge, hole barriers, interface energies and the effect of changing the face are unchecked.", "properties": {"electron barrier": {"bar": "missed, with an error in a change of 0.42 eV, against a bar of 0.40 and 1.50 for predicting no change, once two partly finished cases are counted", "least_change_taken_as_resolved": "0.45 eV"}}, "failed": {"a barrier's change between two contacts on one III–V crystal": "an error in a change of 0.22 eV, against a bar of 0.40 and 0.17 for predicting no change", "a barrier's change between two nitrides or other such compounds on Si or Ge": "an error in a change of 0.36 eV, against a bar of 0.40 and 0.26 for predicting no change"}}, "notes": ["with one cell, the barrier is that of the arrangement found, and another search could give a different one", "every interface is clean and at 0 K; the search lets the outer 3 to 4 Å of each crystal mix, which for a reactive metal can take up most or all of the contact, as that may be only 11 Å thick", "the search is short and can miss the lowest arrangement, and the barriers have no image lowering or band bending", "the k-mesh is shifted to leave out the zone's centre, so states at a band's very edge aren't sampled; a negative barrier means that the Fermi level lies in the band, and its size is rough", "VASP supplied the band edges' small steps from the k-mesh to the true extrema, and the spin–orbit shift", "the two mixed elements' chemical potentials differ as the energies of formation of CdTe and ZnTe do, or as nearly as the contact allows", "CdZnTe₂ is an ordered crystal, which stands for the alloy with equal parts", "a parent compound's calculated gap is 0.2 to 0.4 eV too narrow, so this crystal's is probably narrower than the real alloy's"], "caution": "Some of these results are doubtful; see the notes after them.", "electron_barrier_eV": -0.02, "hole_barrier_eV": 1.49, "hse06_band_gap_eV": 1.48, "interface_energy_J_per_m2": 1.44, "interface_energy_with_no_reservoir_J_per_m2": 2.27, "values_are": "means over the cells", "cells_without_a_result": 0, "barrier_standard_error_eV": 0.14, "barrier_standard_error_is": "from the 0.14 eV by which such a contact's cells usually scatter", "chemical_potentials_against_the_elements_eV": {"Cd": -0.56, "Zn": -0.56, "Te": -0.56, "Ta": -0.74, "C": -0.74}, "cells": [{"contact_face": "(100)", "contact_strains_percent": [0.1, 0.1], "area_angstrom2": 39.9, "formula": "C20Cd8Ta24Te18Zn8", "electron_barrier_eV": -0.02, "hole_barrier_eV": 1.49, "interface_energy_J_per_m2": 1.44, "k_mesh": [4, 4, 1], "largest_force_eV_per_angstrom": 0.114, "relaxation_settled": true, "thickest_mixed_layer_angstrom": 0.0, "contact_atoms": 44, "contact_atoms_over_3.6_angstrom_from_the_semiconductors": 36, "structure_from_the_learned_potential": {"lattice_angstrom": [[4.468, 4.468, 0.0], [-4.468, 4.468, 0.0], [2.261, -0.015, 40.611]], "species": ["C", "C", "C", "C", "Ta", "Ta", "Ta", "Ta", "Ta", "Ta", "Ta", "Ta", "C", "C", "Te", "Te", "Cd", "Cd", "Te", "Te", "Zn", "Zn", "Te", "Te", "Cd", "Cd", "Te", "Te", "Zn", "Zn", "Te", "Te", "Cd", "Cd", "Te", "Te", "Zn", "Zn", "Te", "Te", "Cd", "Cd", "Te", "Te", "Zn", "Zn", "Te", "Te", "C", "C", "Ta", "Ta", "Ta", "Ta", "Ta", "Ta", "Ta", "Ta", "C", "C", "C", "C", "C", "C", "C", "C", "Ta", "Ta", "Ta", "Ta", "C", "C", "C", "C", "Ta", "Ta", "Ta", "Ta"], "cartesian_positions_angstrom": [[-2.258, 2.24, -16.964], [2.21, 2.24, -16.964], [-0.022, 0.005, -16.952], [-0.022, 4.473, -16.952], [-2.255, 4.474, -17.038], [2.213, 4.474, -17.038], [-0.023, 6.708, -16.966], [-0.023, 2.24, -16.966], [-2.259, 2.236, -14.901], [2.209, 2.236, -14.901], [-0.02, 0.006, -14.87], [-0.02, 4.473, -14.87], [-0.023, 6.707, -14.7], [-0.023, 2.239, -14.7], [2.212, 4.474, -12.869], [-2.256, 4.474, -12.869], [2.242, 2.242, -10.974], [-2.226, 2.242, -10.974], [0.005, 6.705, -9.314], [0.005, 2.238, -9.314], [0.002, 0.004, -7.804], [0.002, 4.471, -7.804], [2.234, 4.468, -6.376], [-2.234, 4.468, -6.376], [2.234, 2.234, -4.653], [2.234, 6.702, -4.653], [0.0, 6.702, -2.929], [0.0, 2.234, -2.929], [0.0, 0.0, -1.464], [0.0, 4.468, -1.464], [2.234, 4.468, 0.0], [-2.234, 4.468, 0.0], [2.234, 2.234, 1.724], [2.234, 6.702, 1.724], [0.0, 6.702, 3.447], [0.0, 2.234, 3.447], [0.0, 0.0, 4.912], [0.0, 4.468, 4.912], [2.234, 4.468, 6.376], [-2.234, 4.468, 6.376], [2.239, 2.235, 8.058], [2.239, 6.703, 8.058], [0.003, 6.686, 9.832], [0.003, 2.219, 9.832], [0.007, 4.451, 11.21], [0.007, 8.919, 11.21], [2.235, 4.454, 12.822], [-2.232, 4.454, 12.822], [0.001, 6.692, 14.67], [0.001, 2.224, 14.67], [-2.234, 6.689, 14.829], [2.234, 6.689, 14.829], [0.007, 4.46, 14.867], [-4.461, 4.459, 14.867], [0.002, 6.692, 16.929], [0.002, 2.224, 16.929], [-2.23, 4.459, 17.005], [2.237, 4.458, 17.005], [2.235, 6.692, 16.914], [-2.233, 6.692, 16.914], [0.002, 4.458, 16.935], [0.002, 8.926, 16.935], [2.235, 4.459, 19.194], [0.003, 6.693, 19.196], [0.003, 2.225, 19.196], [-2.232, 4.459, 19.194], [0.002, 8.927, 19.135], [2.239, 6.694, 19.114], [-2.229, 6.693, 19.114], [0.002, 4.459, 19.135], [-2.23, 6.692, 21.376], [0.004, 4.458, 21.386], [0.004, 8.925, 21.386], [2.238, 6.692, 21.376], [0.007, 6.693, 21.453], [2.239, 4.458, 21.449], [-2.228, 4.458, 21.449], [0.007, 2.225, 21.453]]}, "structure_relaxed_in_r2scan": {"lattice_angstrom": [[4.468, 4.468, 0.0], [-4.468, 4.468, 0.0], [2.251, -0.009, 40.624]], "species": ["C", "C", "C", "C", "Ta", "Ta", "Ta", "Ta", "Ta", "Ta", "Ta", "Ta", "C", "C", "Te", "Te", "Cd", "Cd", "Te", "Te", "Zn", "Zn", "Te", "Te", "Cd", "Cd", "Te", "Te", "Zn", "Zn", "Te", "Te", "Cd", "Cd", "Te", "Te", "Zn", "Zn", "Te", "Te", "Cd", "Cd", "Te", "Te", "Zn", "Zn", "Te", "Te", "C", "C", "Ta", "Ta", "Ta", "Ta", "Ta", "Ta", "Ta", "Ta", "C", "C", "C", "C", "C", "C", "C", "C", "Ta", "Ta", "Ta", "Ta", "C", "C", "C", "C", "Ta", "Ta", "Ta", "Ta"], "cartesian_positions_angstrom": [[-2.247, 2.236, -16.99], [2.221, 2.236, -16.99], [-0.013, 0.002, -16.997], [-0.013, 4.47, -16.997], [-2.246, 4.47, -17.002], [2.221, 4.47, -17.002], [-0.013, 6.704, -17.0], [-0.013, 2.236, -17.0], [-2.247, 2.235, -14.935], [2.221, 2.235, -14.935], [-0.013, 0.002, -14.901], [-0.013, 4.47, -14.901], [-0.013, 6.704, -14.811], [-0.013, 2.236, -14.811], [2.222, 4.47, -12.861], [-2.246, 4.47, -12.861], [2.234, 2.236, -11.017], [-2.233, 2.236, -11.017], [-0.0, 6.702, -9.297], [-0.0, 2.234, -9.297], [-0.0, 0.0, -7.834], [-0.0, 4.468, -7.834], [2.234, 4.468, -6.376], [-2.234, 4.468, -6.376], [2.234, 2.234, -4.653], [2.234, 6.702, -4.653], [0.0, 6.702, -2.929], [0.0, 2.234, -2.929], [0.0, 0.0, -1.464], [0.0, 4.468, -1.464], [2.234, 4.468, 0.0], [-2.234, 4.468, 0.0], [2.234, 2.234, 1.724], [2.234, 6.702, 1.724], [0.0, 6.702, 3.447], [0.0, 2.234, 3.447], [0.0, 0.0, 4.912], [0.0, 4.468, 4.912], [2.234, 4.468, 6.376], [-2.234, 4.468, 6.376], [2.235, 2.234, 8.095], [2.235, 6.702, 8.095], [0.001, 6.697, 9.819], [0.001, 2.23, 9.819], [0.004, 4.463, 11.25], [0.004, 8.93, 11.25], [2.236, 4.462, 12.818], [-2.231, 4.462, 12.818], [0.004, 6.696, 14.776], [0.004, 2.228, 14.776], [-2.23, 6.695, 14.876], [2.238, 6.695, 14.876], [0.005, 4.462, 14.911], [-4.462, 4.462, 14.911], [0.004, 6.696, 16.97], [0.004, 2.228, 16.97], [-2.23, 4.462, 16.98], [2.238, 4.462, 16.98], [2.238, 6.696, 16.954], [-2.23, 6.696, 16.954], [0.004, 4.462, 16.97], [0.004, 8.93, 16.97], [2.238, 4.462, 19.187], [0.004, 6.696, 19.208], [0.004, 2.228, 19.208], [-2.23, 4.462, 19.187], [0.004, 8.93, 19.155], [2.238, 6.696, 19.163], [-2.23, 6.696, 19.163], [0.004, 4.462, 19.155], [-2.23, 6.695, 21.386], [0.004, 4.462, 21.413], [0.004, 8.929, 21.413], [2.238, 6.695, 21.386], [0.004, 6.695, 21.436], [2.238, 4.462, 21.427], [-2.23, 4.462, 21.427], [0.004, 2.228, 21.436]]}}], "notes_on_the_results": {"notes": ["in cell 1 the two interfaces together are rich in the semiconductor's anions, as the search could choose among a face's endings and add atoms; a real contact with fewer to draw on could have another barrier", "at electron barriers under 0.16 eV the Fermi level is inside r²SCAN's own conduction band, whose electrons may hold the barrier up", "the search could add or remove atoms at the chemical potentials given, as if from a reservoir, and the interface energy includes what that gained; had the two crystals been their only source, with pure elements left over or the alloy's proportions shifted, the same cells would give 2.27 J/m², or less if those elements reacted in turn", "along (001) this ordered alloy is a stack of pure planes, and the search tried only three of each face's four endings, so which parent compound's layer meets the contact, and a surplus of up to a plane, may come from that limit or from only a slight preference"]}, "run_times": ["structure search with the learned potential PET-MAD (78 atoms): 406 s on 16 vCPUs (AMD EPYC).", "r²SCAN relaxation in our DFT code (78 atoms): 85 s on 16 vCPUs (AMD EPYC).", "r²SCAN single point in our DFT code (78 atoms): 229 s on 16 vCPUs (AMD EPYC)."]}